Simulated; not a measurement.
{"formula": "C12H9ClFNO3", "space_group": "P-1", "property": "Bader charges", "method": {"name": "r²SCAN+rVV10, with Bader's analysis of the density", "program": "our DFT code", "known_error": "In our tests on over 100 crystals, our DFT code's and VASP's mean charges of an element differed by 0.01 e in the median, and by about 0.3 e at most, in perchlorates, where our DFT code's match a calculation with all the electrons."}, "notes": ["Sites are numbered by element in the order of the structure's list, and are given only where an element's atoms differ by 0.05 e or more.", "A Bader charge is not an oxidation state: in a salt it's usually smaller, and in an alloy it also counts how the atoms share the space.", "Our own script averages the atoms' charges, and gives any maximum of the density on a bond between two like atoms of a non-metal or metalloid to those atoms.", "The remaining notes are on the crystal's structure and ground state.", "In a crystal of molecules, the gap in r²SCAN+rVV10 was typically 35 to 45% narrower than by G₀W₀ in our tests."], "structure": {"cell": {"a": 6.921, "b": 8.728, "c": 9.313, "alpha": 70.31, "beta": 77.01, "gamma": 82.69}, "sites": [["C", "2i", 0.1298, 0.1492, 0.315], ["C", "2i", 0.1572, 0.2082, 0.0369], ["C", "2i", 0.1743, 0.2303, 0.7636], ["C", "2i", 0.1956, 0.3019, 0.8823], ["C", "2i", 0.2168, 0.4211, 0.1223], ["C", "2i", 0.2457, 0.4676, 0.8394], ["C", "2i", 0.226, 0.4795, 0.2432], ["C", "2i", 0.2556, 0.5248, 0.9669], ["C", "2i", 0.2783, 0.6372, 0.2081], ["C", "2i", 0.3046, 0.6853, 0.9343], ["C", "2i", 0.3189, 0.0886, 0.3792], ["C", "2i", 0.3186, 0.7391, 0.0535], ["H", "2i", 0.025, 0.2125, 0.3858], ["H", "2i", 0.0553, 0.0482, 0.3112], ["H", "2i", 0.1123, 0.0846, 0.0701], ["H", "2i", 0.1953, 0.4047, 0.3638], ["H", "2i", 0.2468, 0.4382, 0.6215], ["H", "2i", 0.2811, 0.0011, 0.4956], ["H", "2i", 0.3317, 0.7653, 0.8152], ["H", "2i", 0.3921, 0.1865, 0.3903], ["H", "2i", 0.4227, 0.0276, 0.306], ["O", "2i", 0.1256, 0.0916, 0.7942], ["O", "2i", 0.2101, 0.3302, 0.618], ["O", "2i", 0.2783, 0.5607, 0.7009], ["N", "2i", 0.1679, 0.2619, 0.1534], ["Cl", "2i", 0.2979, 0.7094, 0.3534], ["F", "2i", 0.3736, 0.8894, 0.0239]], "relaxed_in": "r²SCAN+rVV10", "starting_structure": "a measured one from the Crystallography Open Database"}, "values": {"mean_charges_e": {"C": 0.38, "H": 0.15, "O": -1.23, "N": -1.32, "Cl": -0.17, "F": -0.68}, "charges_of_unlike_sites_e": {"C1": 0.31, "C2": 0.5, "C3": 1.68, "C4": -0.01, "C5": 0.41, "C6": 0.91, "C7": 0.05, "C8": 0.0, "C9": 0.1, "C10": 0.04, "C11": -0.02, "C12": 0.56, "H1": 0.06, "H2": 0.09, "H3": 0.18, "H4": 0.14, "H5": 0.64, "H6": 0.04, "H7": 0.13, "H8": 0.03, "H9": 0.03}, "mean_basin_volumes_Å3": {"C": 8.3, "H": 5.6, "O": 17.6, "N": 10.9, "Cl": 28.2, "F": 14.6}}, "ground_state": {"method": "r²SCAN+rVV10", "program": "our DFT code", "energy_above_hull_meV_per_atom": 247, "magnetic_order": "none"}, "notes_on_the_results": {"notes": ["The remaining notes are on the crystal's structure and ground state.", "Its volume ends 8% smaller than in the measured structure from which it began. The calculation leaves out thermal and zero-point expansion."]}, "run_times": {"this_property": ["Our DFT code, r²SCAN+rVV10 single point with Bader charges (54 atoms, 96 k-points): 23 s on 16 vCPUs (AMD EPYC)."]}}